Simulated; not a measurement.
{"formula": "Ca3Ni6Cu2Al", "space_group": "R-3m", "property": "relaxed structure and formation energy", "method": {"name": "r²SCAN", "program": "dft", "known_error": "On alloys and other crystals with few anions or none in our tests, it missed measured formation enthalpies by 0.05 eV per atom and volumes by 1.5% on average. Its competing phases and elements may have used any of our builds. Put on one zero, their energies agreed within 0.13 meV per atom in nine of ten, but about one magnetic run in fifty ended in another state."}, "notes": ["A learned potential took the relaxation's first steps, and DFT finished it. No distortion of lower symmetry was looked for, except any that an order of spins or orbitals brings, so the crystal may be unstable against one.", "The hull is built from a list of measured and predicted phases of these elements, in the same method. Most of those were relaxed by a learned potential and then loosely by DFT, which in a few left the potential's cell as it was.", "In our tests the cohesive energies of 22 transition metals missed by 0.4 eV per atom on average, and a compound carries its elements' errors in proportion.", "The states at the Fermi level are averaged over about 0.1 eV.", "A label such as Ca1 counts that element's sites, in the structure's order.", "Our list of phases has no other structure of this formula, so none was compared."], "structure": {"cell": {"a": 5.11, "c": 23.715}, "sites": [["Ca", "3a", 0, 0, 0], ["Ca", "6c", 0, 0, 0.1375], ["Ni", "18h", 0.1649, 0.8351, 0.2507], ["Cu", "6c", 0, 0, 0.3334], ["Al", "3b", 0, 0, 0.5]], "relaxed_in": "r²SCAN", "before_relaxation": {"source": "a calculated one from the Open Quantum Materials Database", "space_group": "R-3m", "cell": {"a": 5.148, "c": 23.887}, "sites": [["Ca", "3a", 0, 0, 0], ["Ca", "6c", 0, 0, 0.1378], ["Ni", "18h", 0.1651, 0.8349, 0.2502], ["Cu", "6c", 0, 0, 0.3333], ["Al", "3b", 0, 0, 0.5]]}}, "values": {"formation_energy_eV_per_atom": -0.182, "energy_above_hull_meV_per_atom": 37, "cohesive_energy_eV_per_atom": 3.98, "band_gap_eV": 0.0, "states_at_fermi_level_per_eV_per_atom": 0.55, "unenhanced_sommerfeld_coefficient_mJ_per_K2_per_mol_of_atoms": 1.3, "density_g_per_cm3": 5.82, "volume_Å3_per_atom": 14.9, "magnetic_order": "none", "dimensions_of_bonding": 3, "is_polar": false, "nearest_neighbours_Å": {"Ni–Cu": 2.45, "Ni–Al": 2.49, "Ca–Ni": 2.87, "Ca–Cu": 2.95}, "neighbours": {"Ca1": "6 Cu at 2.95 Å, 12 Ni at 3.22 Å and 2 Ca at 3.26 Å", "Ca2": "9 Ni (6 at 2.87 and 3 at 3.05 Å), 3 Al at 3.03 Å and 4 Ca at 3.26 Å", "Ni": "2 Cu at 2.45 and 2.46 Å, 1 Al at 2.49 Å, 4 Ni (2 at 2.53 and 2 at 2.58 Å) and 5 Ca (2 at 2.87, 1 at 3.05 and 2 at 3.22 Å) [icosahedron]", "Cu": "6 Ni (3 at 2.45 and 3 at 2.46 Å), 3 Ca at 2.95 Å and 3 Cu at 2.95 Å", "Al": "6 Ni at 2.49 Å and 6 Ca at 3.03 Å [icosahedron]"}, "shortest_distances_of_other_pairs_Å": {"Cu–Al": 3.95}, "lowest_mixture_of_other_formulas": [{"formula": "CaNi2", "space_group": "Fd-3m", "share_of_atoms": 0.375, "formation_energy_eV_per_atom": -0.121, "structure_is_from": "the Materials Project"}, {"formula": "Ni3Al", "space_group": "Pm-3m", "share_of_atoms": 0.333, "formation_energy_eV_per_atom": -0.424, "structure_is_from": "the Materials Project"}, {"formula": "CaCu", "space_group": "P2_1/m", "share_of_atoms": 0.229, "formation_energy_eV_per_atom": -0.108, "structure_is_from": "the Materials Project"}, {"formula": "CaCu5", "space_group": "P6/mmm", "share_of_atoms": 0.062, "formation_energy_eV_per_atom": -0.115, "structure_is_from": "the Materials Project"}], "energy_above_that_mixture_meV_per_atom": 37}, "notes_on_the_results": {"notes": ["The formation energy is relative to fcc Ca, ferromagnetic fcc Ni, fcc Cu and fcc Al.", "No lower state came from starting with parallel or opposed spins."]}, "run_times": {"relaxation_and_ground_state": ["The learned potential PET-OMat, first guess at the structure, which DFT may not use (12 atoms): 8 s on 4 vCPUs (AMD EPYC).", "r²SCAN single point, 7 runs (12 atoms): from 12 s (196 k-points, light settings) to 34 s (196 k-points, spin-polarised, light settings) on 4 vCPUs (AMD EPYC), summing to 2.4 min.", "r²SCAN single point, 4 runs (spin-polarised, light settings): from 13 s (12 atoms, 196 k-points) to 18 s (24 atoms, 98 k-points) on 16 vCPUs (AMD EPYC), summing to 67 s.", "r²SCAN relaxation (12 atoms, 242 k-points, 5 steps): 7 s on 16 vCPUs (AMD EPYC).", "r²SCAN single point with band energies (12 atoms, 256 k-points, bands at 150 k-points): 13 s on 16 vCPUs (AMD EPYC).", "Together these used 33 vCPU-minutes."]}}